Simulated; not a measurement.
{"formula": "K3La2ScTe6", "space_group": "C2/m", "property": "electric field gradients and quadrupole couplings", "method": {"name": "r²SCAN+rVV10", "program": "dft", "known_error": "In our tests on 74 crystals, 83 quadrupole couplings of various elements lay typically 10% from the measured ones, and within 25% four times in five, though small ones can be far off."}, "notes": ["The gradients are for atoms at rest. Vzz is the tensor's principal value of largest size. A coupling is the size of eQVzz/h, for the isotope's tabulated quadrupole moment Q (Stone, IAEA, INDC(NDS)-0833, 2021). A site's number counts its element's sites in the structure's order.", "Spin–orbit coupling is left out, which can move the gradients at and beside Te. In our tests it moved some heavy elements' by next to nothing, and Bi's in Bi₂Se₃ by over half.", "The remaining notes are on the crystal's structure and ground state.", "The gap in r²SCAN+rVV10 is typically 20 to 30% too narrow, by our tests.", "With spin–orbit coupling a gap in r²SCAN+rVV10 is usually too narrow, so it needn't be nearer the real one than the gap without."], "structure": {"cell": {"a": 7.891, "b": 13.673, "c": 8.498, "beta": 108.14}, "sites": [["K", "2a", 0, 0, 0], ["K", "4g", 0, 0.3271, 0], ["La", "4h", 0, 0.1658, 0.5], ["Sc", "2d", 0, 0.5, 0.5], ["Te", "4i", 0.2608, 0, 0.7146], ["Te", "8j", 0.2266, 0.344, 0.7126]], "relaxed_in": "r²SCAN+rVV10", "starting_structure": "a calculated one from the Alexandria database"}, "values": {"sites": {"K1": {"Vzz_1e21_V_per_m2": -1.15, "asymmetry": 0.74, "isotope": "39K", "quadrupole_coupling_size_MHz": 1.68, "highest_NQR_line_MHz": 0.913}, "K2": {"Vzz_1e21_V_per_m2": -0.93, "asymmetry": 0.1, "isotope": "39K", "quadrupole_coupling_size_MHz": 1.35, "highest_NQR_line_MHz": 0.676}, "La": {"Vzz_1e21_V_per_m2": 2.33, "asymmetry": 0.01, "isotope": "139La", "quadrupole_coupling_size_MHz": 11.6, "highest_NQR_line_MHz": 2.49}, "Sc": {"Vzz_1e21_V_per_m2": -0.28, "asymmetry": 0.07, "Vzz_axis": "at 56° to its shortest bond (to Te)", "isotope": "45Sc", "quadrupole_coupling_size_MHz": 1.51, "highest_NQR_line_MHz": 0.322}, "Te1": {"Vzz_1e21_V_per_m2": 7.9, "asymmetry": 0.03}, "Te2": {"Vzz_1e21_V_per_m2": 7.65, "asymmetry": 0.04}}}, "ground_state": {"method": "r²SCAN+rVV10", "program": "dft", "energy_above_hull_meV_per_atom": 19, "magnetic_order": "none"}, "run_times": {"this_property": ["r²SCAN+rVV10 single point with electric field gradients (12 atoms, 100 k-points): 18 s on 16 vCPUs (Intel Xeon)."]}}